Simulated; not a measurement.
{"formula": "PbCe2Br8", "space_group": "C2/m", "property": "effective masses", "method": {"name": "r²SCAN+rVV10 without spin–orbit coupling or phonons, as the bare bands' conductivity masses, averaged over each edge's carriers at 300 K", "program": "The DFT code and BoltzTraP2 26.3.1"}, "notes": ["A carrier's mass is the harmonic mean over directions.", "The distance to the next band is the least at one k-point, among the states within 0.1 eV of the edge.", "The masses are averaged over magnetic domains.", "Spin–orbit coupling on its heavy atoms can change the masses markedly.", "The moments are held in their order, which a real crystal may have lost at 300 K. Another order, even of nearly the same energy, can halve or double a heavy mass.", "Values are capped at 50 mₑ. A heavier mass is only rough, and the interpolation's noise can make it far too light.", "The remaining notes are on the crystal's structure and ground state.", "r²SCAN leaves the 4f electron of trivalent Ce at the Fermi level, which can make an insulator a metal. A partly filled 4f shell has several states in r²SCAN, and a calculation can end in one that is up to 0.1 eV per atom above the lowest.", "r²SCAN+rVV10 can choose the wrong magnetic order, or give one to a crystal that really has none."], "caution": "Some of these results are doubtful; see the notes after them.", "values": {"electron_mass_mₑ": "over 50", "electron_masses_by_direction_mₑ": {"at 18° from [101]": "over 50", "along b": "over 50", "at 33° from [10−1]": "over 50"}, "electron_mass_within_layers_mₑ": "over 50", "electron_density_of_states_mass_mₑ": 35, "effective_density_of_conduction_states_at_300_K_per_cm3": 5.3e+21, "distance_to_the_next_conduction_band_of_its_spin_eV": 0.01, "hole_mass_mₑ": "over 50", "hole_masses_by_direction_mₑ": {"along b": "over 50", "at 13° from the normal to the bc plane": "over 50", "at 13° from c": "over 50"}, "hole_mass_within_layers_mₑ": "over 50", "hole_density_of_states_mass_mₑ": 31, "effective_density_of_valence_states_at_300_K_per_cm3": 4.4e+21, "distance_to_the_next_valence_band_of_its_spin_eV": 0.0}, "structure": {"cell": {"a": 21.69, "b": 4.237, "c": 7.74, "beta": 90.38}, "sites": [["Pb", "2a", 0, 0, 0], ["Ce", "4i", 0.3388, 0, 0.6675], ["Br", "4i", 0.1097, 0, 0.548], ["Br", "4i", 0.1405, 0, 0.044], ["Br", "4i", 0.2638, 0, 0.3144], ["Br", "4i", 0.4804, 0, 0.7331]], "relaxed_in": "r²SCAN+rVV10", "starting_structure": "a calculated one from the Alexandria database"}, "ground_state": {"method": "r²SCAN+rVV10", "program": "dft", "energy_above_hull_meV_per_atom": 39, "magnetic_order": "antiferromagnetic", "kind_of_order_is_decided_in_this_method": false}, "notes_on_the_results": {"notes": ["Electrons: 340 mₑ at 18° from [101], 450 along b and 2100 at 33° from [10−1], with a harmonic mean of 540. Within the layers the mass runs from 340 mₑ at 16° from [101] to 450 along b, with a harmonic mean of 390. Their density-of-states mass, with all bands and valleys, is 35.3 mₑ. At the edge's own wavevector, the next band of its spin lies 0.02 eV higher. Among the states within 0.1 eV of the edge, that vertical distance falls to about 0.01 eV.", "Holes: 600 mₑ along b, 2300 at 13° from the normal to the bc plane and 4900 at 13° from c, with a harmonic mean of 1300. Within the layers the mass runs from 600 mₑ along b to 2500 at 16° from [101], with a harmonic mean of 970. Their density-of-states mass, with all bands and valleys, is 31.1 mₑ. Two bands of one spin meet at the edge, to within 5 meV.", "HSE06 puts a band edge in another valley, so the masses may differ from these.", "The gap of these bands, 1.05 eV, is well under HSE06's, 3.63, so their edges may be other states than the real ones, or have other shapes.", "The conduction band may be cerium's 4f, which r²SCAN misplaces.", "The magnetic cell is twice as large as the crystal's primitive cell. That folds the bands, so the next band can be the same one, brought from another wavevector.", "The interpolation failed our checks on a uniform k-mesh of 72 points, so these masses are from one of 224, with any finer points near the band edges.", "The remaining notes are on the crystal's structure and ground state.", "The magnetic order is undecided, since the states that were compared may fill their orbitals differently.", "In its magnetic order, a distortion shifts atoms by up to 0.01 Å, which is averaged out in the structure that is given.", "Beside the open 4f shell of trivalent Ce, the gap in r²SCAN+rVV10 usually opens at the 4f levels, and one of this size was typically a third of HSE06's in our tests."], "on_the_method": {"known_error": "We have no test on magnets or on bands as narrow as its electrons' and holes', whose masses depend strongly on the functional, and whose real carriers often hop as small polarons."}}, "run_times": {"this_property": ["r²SCAN+rVV10 single point with band energies, 10 runs (22 atoms, 64 k-points, spin-polarised): from 46 s (bands at 1 k-point) to 5.6 min (bands at 320 k-points) on 16 vCPUs, summing to 28 min.", "BoltzTraP2, band interpolation and Boltzmann transport, 2 runs (22 atoms, 16 bands): 5 s (37 irreducible k-points) and 6 s (114 irreducible k-points) on 4 vCPUs (AMD EPYC).", "Together these used 7.4 vCPU-hours."]}}